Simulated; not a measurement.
{"formula": "Cu2O3", "space_group": "Ia-3", "property": "relaxed structure and formation energy", "method": {"name": "r²SCAN", "program": "dft", "known_error": "On oxides and halides in our tests, it missed measured formation enthalpies by 0.07 eV per atom and volumes by 1% on average. Its competing phases and elements may have used any of our builds. Put on one zero, their energies agreed within 0.13 meV per atom in nine of ten, but about one magnetic run in fifty ended in another state."}, "notes": ["A learned potential took the relaxation's first steps, and DFT finished it. No distortion of lower symmetry was looked for, except any that an order of spins or orbitals brings, so the crystal may be unstable against one.", "The hull is built from a list of measured and predicted phases of these elements, in the same method. Most of those were relaxed by a learned potential and then loosely by DFT, which in a few left the potential's cell as it was.", "In our tests the cohesive energies of 22 transition metals missed by 0.4 eV per atom on average, and a compound carries its elements' errors in proportion.", "The states at the Fermi level are averaged over about 0.1 eV.", "A label such as Cu1 counts that element's sites, in the structure's order.", "The formation energy is relative to fcc Cu and O₂ molecules.", "The relaxed crystal is itself among the listed phases, one from the Materials Project.", "Without a U, r²SCAN can turn an insulating oxide or halide with moments into a metal.", "r²SCAN can give a metal moments that are too large, or that the real one lacks, and can choose the wrong order."], "caution": "Some of these results are doubtful; see the notes after them.", "values": {"formation_energy_eV_per_atom": -0.534, "energy_above_hull_meV_per_atom": 92, "cohesive_energy_eV_per_atom": 3.8, "band_gap_eV": 0.0, "states_at_fermi_level_per_eV_per_atom": 0.47, "unenhanced_sommerfeld_coefficient_mJ_per_K2_per_mol_of_atoms": 1.1, "density_g_per_cm3": 5.96, "volume_Å3_per_atom": 9.75, "magnetic_order": "antiferromagnetic", "kind_of_order_is_decided_in_this_method": true, "net_moment_μB_per_formula_unit": 0.0, "dimensions_of_bonding": 3, "is_polar": false, "nearest_neighbours_Å": {"Cu–O": 1.86}, "neighbours": {"Cu1": "6 O at 1.96 Å [CuO₆ octahedron, angles 85 to 95°]", "Cu2": "6 O (2 at 1.86, 2 at 1.92 and 2 at 2.20 Å)", "O": "4 Cu (3 at 1.86 to 1.96 and 1 at 2.20 Å)"}, "shortest_distances_of_other_pairs_Å": {"Cu–Cu": 3.04}, "lowest_mixture_of_other_formulas": [{"formula": "Cu3O4", "space_group": "P2_1/c", "share_of_atoms": 0.933, "formation_energy_eV_per_atom": -0.668, "structure_is_by_analogy": true}, {"formula": "O2", "space_group": "C2/m", "share_of_atoms": 0.067, "formation_energy_eV_per_atom": -0.028, "structure_is_from": "the Materials Project"}], "energy_above_that_mixture_meV_per_atom": 92}, "structure": {"cell": {"a": 9.205}, "sites": [["Cu", "8a", 0, 0, 0], ["Cu", "24d", 0.2848, 0, 0.25], ["O", "48e", 0.0842, 0.127, 0.6487]], "relaxed_in": "r²SCAN", "before_relaxation": {"source": "a calculated one from the Alexandria database", "space_group": "Ia-3", "cell": {"a": 9.312}, "sites": [["Cu", "8a", 0, 0, 0], ["Cu", "24d", 0.2829, 0, 0.25], ["O", "48e", 0.0869, 0.1291, 0.6449]]}}, "notes_on_the_results": {"notes": ["Through its 6 O, each Cu shares edges with 6 Cu, and corners with 6 Cu (Cu–O–Cu 119 to 132°).", "Another structure of this formula, one from the Materials Project in space group Fdd2, lies 19 meV per atom below the crystal. That structure has a formation energy of −0.552 eV per atom and 9.8 Å³ per atom, and is listed with 10 atoms in its primitive cell. On its own mesh of k-points, that structure's gap is 0.4 eV in r²SCAN (a full calculation, which looks between those k-points, may find it up to 1 eV narrower, or closed).", "In its magnetic order, a distortion shifts atoms by up to 0.01 Å, which is averaged out in the structure that is given."]}, "run_times": {"relaxation_and_ground_state": ["The learned potential PET-MAD, first guess at the structure, which DFT may not use (40 atoms): 13 s on 4 vCPUs (AMD EPYC).", "r²SCAN single point (40 atoms, 3×3×3 k-mesh, spin-polarised): 27 s on 4 vCPUs (Intel Xeon).", "r²SCAN single point, 56 runs: from 9 s (40 atoms, 5×5×5 k-mesh, light settings) to 3.0 min (40 atoms, 5×5×5 k-mesh, spin-polarised, light settings) on 16 vCPUs, summing to 56 min.", "r²SCAN relaxation, 3 runs (40 atoms, 5×5×5 k-mesh, spin-polarised): from 51 s (5 steps) to 76 s (9 steps) on 16 vCPUs, summing to 3.3 min.", "r²SCAN single point with band energies (40 atoms, 256 k-points, bands at 171 k-points, spin-polarised): 2.8 min on 16 vCPUs (AMD EPYC).", "Together these used 17 vCPU-hours."]}}